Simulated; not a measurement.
{"material": "amorphous Hf₆₀La₂₂Sc₁₈ oxide", "family": "amorphous high-κ oxides", "design": {"base": "Hf", "second": "La", "second_percent": 22, "third": "Sc", "third_percent": 18, "fourth": null, "fourth_percent": 0, "nitrogen": 0}, "nominal_atomic_percent": {"Hf": 21.43, "La": 7.86, "O": 64.29, "Sc": 6.43}, "method": "One cell of this glass, which learned potentials quenched from the melt and DFT then relaxed. One cell's values scatter about the glass's. Springs kept the hot anions from pairing. So fast a quench leaves more disorder than a real glass has, and the composition may really crystallise or unmix. VASP then calculated the cells in r²SCAN+rVV10 at one k-point, without spin. A cell counts as relaxed if no force is over 0.15 eV/Å. A learned potential proposes how the ions follow a strain or a field, and directions in which it slides are pinned. That can leave one cell's modulus a fifth too high. The moduli are Voigt's averages, an upper bound. Neighbours are counted within 1.32 times the cation's usual distance to its three nearest anions, and their means are over the cations. The mean bond length averages each kind of bond's median. The formation energy is from the elements' crystals and molecules, whose runs had their own cutoff and k-meshes, with no correction. The electrons' responses are plain r²SCAN's. The spectrum is of independent electrons on a finer mesh, with the empty bands raised by HSE06's shift. Tauc's line is fitted where α is 30,000 to 200,000 per cm, and no gap is given where it ends well below the cells' lowest transitions. The index is at 633 nm, from ε∞ in a finite field, with that spectrum's dispersion.", "check_against_measurements": {"summary": "Against measurements on dense films and bulk glasses of oxides and oxynitrides, this method's mean error, and its root-mean-square error in a change, were: density 1% low and 5% (45 cases); Young's modulus 18% low and 21% (29 cases); index 1% high and 3% (34 cases); dielectric constant κ 3% low and 37% (76 cases); Tauc gap 13% low and 23% (31 cases, and 1 with no value). Over amorphous materials of all sorts, they were 1% high and 2% for 50 bond lengths, and 1% high and 13% for 53 coordination numbers. No formation energy or thermal conductivity was compared.", "properties": {"density": {"bar": "met", "least_change_taken_as_resolved": "12%"}, "Young's modulus": {"bar": "missed, with an error in a change of 21% (23% among films), against a bar of 11% and 64% for predicting no change", "least_change_taken_as_resolved": "26%"}, "refractive index": {"bar": "missed, with an error in a change of 4.1% among films, against a bar of 3.5% and 19% for predicting no change", "least_change_taken_as_resolved": "7%"}, "dielectric constant κ": {"bar": "missed, with an error in a change of 37% (45% among films), against a bar of 15% and 90% for predicting no change", "least_change_taken_as_resolved": "57%"}, "Tauc gap": {"bar": "missed, with an error in a change of 23%, against a bar of 9% and 39% for predicting no change", "least_change_taken_as_resolved": "26%"}, "mean bond length": {"bar": "missed, with an error in a change of 2.7% among films, against a bar of 2% and 22% for predicting no change", "least_change_taken_as_resolved": "4%"}, "mean coordination number": {"bar": "missed, with an error in a change of 13% (15% among films), against a bar of 10% and 69% for predicting no change", "least_change_taken_as_resolved": "17%"}}}, "atoms_in_the_cell": {"Hf": 21, "La": 7, "O": 63, "Sc": 7}, "density_g_per_cm3": 7.859, "youngs_modulus_gpa": 143.221, "mean_coordination": 6.514, "mean_bond_length_angstrom": 2.206, "formation_energy_ev_per_atom": -3.771, "static_dielectric_constant": 20.078, "refractive_index": 2.084, "tauc_gap_ev": 5.413, "bulk_modulus_gpa": 117.319, "shear_modulus_gpa": 55.232, "electronic_dielectric_constant": 4.219, "hse06_gap_between_levels_at_gamma_ev": 5.231, "failures": [], "structure_from_the_learned_potential": {"cubic_cell_side_angstrom": 10.917, "positions_angstrom": {"Hf": [[8.917, 10.311, 0.676], [0.293, 4.548, 2.56], [8.659, 9.286, 4.276], [8.246, 6.915, 10.093], [9.202, 6.5, 6.955], [8.723, 1.799, 9.236], [0.799, 1.481, 7.566], [4.961, 1.072, 7.057], [10.597, 4.457, 9.442], [6.714, 8.943, 6.747], [8.069, 1.046, 6.157], [3.08, 3.435, 8.456], [0.488, 1.782, 0.427], [4.554, 5.503, 2.834], [2.545, 5.052, 0.279], [1.533, 6.554, 7.744], [4.275, 6.008, 6.533], [4.317, 8.91, 4.492], [9.417, 1.95, 3.158], [6.733, 4.142, 8.451], [5.844, 10.257, 9.961]], "La": [[10.159, 9.471, 8.245], [2.738, 3.015, 4.68], [3.115, 9.384, 8.264], [1.135, 7.555, 4.241], [4.054, 1.971, 0.958], [6.11, 0.551, 3.179], [7.46, 4.075, 1.127]], "O": [[9.632, 8.714, 10.705], [7.836, 1.787, 1.984], [8.424, 0.368, 4.151], [6.692, 10.902, 7.582], [6.806, 8.428, 10.709], [3.722, 6.578, 8.473], [7.094, 2.913, 10.022], [0.778, 2.252, 5.74], [10.343, 3.007, 8.031], [1.681, 4.993, 9.237], [7.805, 0.108, 10.074], [5.343, 7.548, 5.717], [10.578, 9.328, 3.846], [8.583, 9.868, 6.248], [8.746, 5.106, 5.629], [9.638, 0.752, 7.6], [2.957, 1.868, 7.061], [7.757, 2.593, 7.572], [4.531, 4.904, 4.783], [10.869, 5.326, 7.413], [4.156, 9.034, 10.547], [5.013, 3.143, 7.91], [1.455, 8.995, 1.577], [5.014, 9.159, 2.597], [5.353, 3.85, 1.996], [8.207, 7.893, 8.128], [6.475, 5.765, 9.79], [0.276, 6.494, 2.152], [8.05, 7.558, 5.435], [4.445, 0.419, 8.98], [5.585, 0.34, 0.757], [6.222, 5.472, 6.936], [8.648, 5.235, 8.643], [10.82, 7.648, 6.574], [2.483, 9.679, 4.035], [10.208, 6.232, 10.317], [3.913, 1.614, 3.277], [3.86, 3.867, 10.309], [0.834, 3.982, 0.496], [10.258, 0.409, 1.828], [6.405, 6.306, 3.222], [2.659, 7.392, 6.235], [2.712, 4.668, 6.869], [2.36, 6.968, 0.257], [7.982, 6.435, 1.069], [10.301, 0.519, 10.178], [0.74, 4.749, 4.493], [2.682, 4.599, 2.277], [4.806, 6.699, 1.07], [1.608, 2.22, 9.388], [9.309, 3.981, 2.687], [9.111, 2.492, 5.097], [1.147, 8.019, 9.011], [7.988, 9.332, 2.266], [1.199, 10.485, 7.631], [4.298, 10.212, 6.26], [6.406, 9.619, 4.757], [9.642, 3.026, 10.593], [6.162, 1.556, 5.494], [5.542, 8.67, 8.405], [0.502, 2.411, 2.626], [2.027, 0.754, 1.055], [3.43, 7.242, 3.431]], "Sc": [[6.629, 7.778, 1.775], [6.951, 5.871, 5.058], [0.453, 7.626, 0.427], [10.371, 3.812, 5.928], [3.436, 8.357, 1.426], [1.227, 10.541, 2.708], [5.052, 7.221, 9.894]]}}, "structure_relaxed_by_dft": {"cubic_cell_side_angstrom": 10.849, "positions_angstrom": {"Hf": [[8.872, 10.477, 0.792], [0.355, 4.553, 2.541], [8.564, 9.236, 4.289], [8.227, 6.907, 10.064], [9.081, 6.478, 6.913], [8.664, 1.821, 9.172], [0.767, 1.48, 7.507], [4.908, 1.086, 7.057], [10.534, 4.486, 9.405], [6.567, 8.948, 6.679], [8.005, 1.089, 6.108], [3.027, 3.471, 8.364], [0.538, 1.852, 0.385], [4.508, 5.359, 2.816], [2.619, 5.132, 0.248], [1.484, 6.532, 7.658], [4.237, 5.94, 6.492], [4.296, 8.789, 4.443], [9.501, 1.858, 3.146], [6.667, 4.143, 8.416], [5.891, 10.151, 9.818]], "La": [[10.05, 9.438, 8.29], [2.645, 2.94, 4.577], [3.056, 9.339, 8.27], [1.104, 7.668, 4.243], [4.145, 1.889, 0.672], [6.044, 0.522, 3.111], [7.45, 4.036, 1.109]], "O": [[9.499, 8.751, 10.729], [8.043, 1.466, 1.774], [8.323, 0.397, 4.119], [6.616, 0.026, 7.641], [6.7, 8.307, 10.665], [3.737, 6.371, 8.458], [6.994, 2.85, 9.975], [0.743, 2.214, 5.669], [10.264, 3.003, 7.998], [1.683, 5.003, 9.172], [7.821, 0.067, 9.952], [5.323, 7.452, 5.655], [10.443, 9.303, 3.934], [8.422, 9.849, 6.238], [8.661, 5.08, 5.555], [9.563, 0.765, 7.529], [2.92, 1.838, 7.009], [7.693, 2.631, 7.507], [4.57, 4.807, 4.771], [10.752, 5.305, 7.373], [4.119, 8.907, 10.469], [4.962, 3.174, 7.789], [1.542, 9.039, 1.722], [4.973, 9.028, 2.515], [5.366, 3.613, 2.088], [8.125, 7.867, 8.117], [6.473, 5.671, 9.834], [0.161, 6.512, 2.286], [7.944, 7.528, 5.404], [4.417, 0.493, 9.034], [5.667, 0.243, 0.734], [6.225, 5.497, 6.93], [8.59, 5.219, 8.627], [10.712, 7.606, 6.534], [2.512, 9.647, 4.161], [10.184, 6.279, 10.267], [3.522, 1.253, 3.104], [3.863, 3.842, 10.192], [0.865, 4.012, 0.496], [10.444, 0.411, 1.829], [6.316, 6.249, 3.129], [2.703, 7.392, 6.242], [2.622, 4.65, 6.752], [2.109, 6.989, 0.271], [7.98, 6.399, 1.114], [10.234, 0.609, 10.12], [0.742, 4.698, 4.483], [2.632, 4.559, 2.268], [4.478, 6.341, 0.924], [1.575, 2.272, 9.307], [9.325, 3.819, 2.589], [9.069, 2.482, 5.043], [1.152, 8.019, 8.887], [7.936, 9.312, 2.267], [1.168, 10.433, 7.604], [4.417, 10.061, 6.307], [6.314, 9.559, 4.652], [9.558, 3.074, 10.542], [6.062, 1.518, 5.446], [5.485, 8.577, 8.359], [0.687, 2.381, 2.704], [2.121, 0.804, 0.803], [3.431, 7.136, 3.409]], "Sc": [[6.652, 7.799, 1.797], [6.858, 5.837, 4.999], [0.312, 7.701, 0.652], [10.298, 3.826, 5.893], [3.362, 8.22, 1.378], [1.702, 10.82, 2.683], [5.05, 7.116, 9.813]]}}, "run_times": ["melt and quench on the learned potential PET-MAD-S 1.6 (with VASP's single points, to correct its pressure), 6 runs (98 atoms): 9,657 to 18,863 s each on 4 vCPUs (AMD EPYC).", "r²SCAN+rVV10 relaxation in VASP, 6 runs (98 atoms): 569 to 5,859 s each on 16 vCPUs (AMD EPYC, Intel Xeon).", "r²SCAN response to a field in VASP, 3 runs (98 atoms): 1,635 to 3,005 s each on 16 vCPUs (AMD EPYC, Intel Xeon).", "r²SCAN+rVV10 force constants in VASP, 3 runs (98 atoms): 934 to 1,241 s each on 16 vCPUs (AMD EPYC).", "r²SCAN+rVV10 elastic constants in VASP, 5 runs (98 atoms): 1,159 to 2,411 s each on 16 vCPUs (AMD EPYC, Intel Xeon).", "HSE06 levels in VASP, 3 runs (98 atoms): 340 to 656 s each on 16 vCPUs (AMD EPYC).", "r²SCAN optical spectrum in VASP, 3 runs (98 atoms): 931 to 1,167 s each on 16 vCPUs (AMD EPYC)."]}